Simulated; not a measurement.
{"material": "amorphous SiO₂/largely crystalline HfO₂ with an oxide layer of 50% Nb and 50% W", "family": "dipole layers between amorphous silica and largely crystalline hafnia", "design": {"dopant": "W", "codopant": "Nb", "share": 50}, "added_cations_1e14_per_cm2": {"Nb": 3.63, "W": 3.63}, "method": "Learned potentials made this structure. NEP89 quenched the two films, and PET-MAD relaxed them, and then, with every mass set to 25 u, melted the middle of the stack at 5000 K, held it at 3200 K for 4.5 ps, cooled it to 1400 K in 9 ps and then to 100 K, and relaxed it. r²SCAN at 500 eV (PAW, Γ point, dipole correction) then relaxed it for up to 12 steps, towards 0.12 eV/Å. Atoms tagged 0 stayed where the potentials put them, and those tagged 2 moved as one body. The undoped stacks' and crystalline oxides' values were calculated beforehand in the DFT code, with the same PAW files. A threshold shift is the vacuum step of a blank, which is the same stack with a layer of HfO₂, less this stack's.", "check_against_measurements": "This method missed its check: for six elements, differences between mean shifts were 0.32 V off, where 0.25 was allowed and predicting no change gives 0.44. That supports a large change's direction, and not its size. The other quantities are unchecked. No measured shift was compared for Nb. No measured shift was compared for W.", "limits": "There is no silicon channel, gate metal or fixed charge, and the layer was put at the interface by hand. The potentials have no explicit long-range electrostatics. PET-MAD's energies favour large dipoles more than r²SCAN's do, so it probably exaggerates differences between layers. The slab's free faces can set its gap. The melt's height is fixed by an assumed volume for each oxide, which the added thickness mostly repeats.", "note": "This is one small glass. Its step scatters from glass to glass by 0.6 to 1.2 V, depending on the layer, so only the mean of many is a prediction. A state's shares are as the DFT code divides it among the atoms, and another division would give other shares.", "zero_of_the_shifts": "The blank only adds HfO₂ to HfO₂, which should shift nothing, yet its vacuum step lies 0.26 ± 0.05 V from that of the stack with no layer, for an unknown cause. So the zero of these shifts is unsure by about that much, and those from the blank were mostly more negative than the measured ones. This layer's mean shift is negative from the blank and positive from the stack with no layer, so the calculation doesn't show which way it moves a threshold.", "threshold_shift_of_all_cells_V": {"mean": -0.251, "standard_error": 0.067, "cells": 125, "mean_from_the_stack_with_no_layer": 0.015}, "r2SCAN": {"vacuum_step_hafnia_less_silica_eV": -0.537, "slab_gap_eV": 2.88, "highest_filled_state_shares": {"Si": 0.0, "O": 0.94, "Hf": 0.04, "Nb": 0.01, "W": 0.01}, "lowest_empty_state_shares": {"Si": 0.01, "O": 0.4, "Hf": 0.03, "Nb": 0.0, "W": 0.55}, "threshold_shift_V": -1.315, "largest_force_left_eV_per_angstrom": 0.072, "dopants": {"Nb": {"effective_coordination_number": 4.73, "oxygen_bond_angstrom": 1.93, "share_of_its_oxygens_on_Si": 0.0, "share_of_its_oxygens_on_Hf": 0.75}, "W": {"effective_coordination_number": 4.11, "oxygen_bond_angstrom": 1.81, "share_of_its_oxygens_on_Si": 0.24, "share_of_its_oxygens_on_Hf": 0.35}}, "Si_O_Si_bridges": 44, "oxygens_on_one_Si": 8, "O_O_bonds": 0}, "structure_from_the_learned_potentials": {"cell_angstrom": [10.5, 10.5, 30.0], "elements": "Si Si Si O O O O O Si O O O O O O O O O Si O Si O O O Si O O O O O Si O Si O O Si Si O Si Si Si O O O Si O O O Si O O Si O Si Si O O O O O O O O Si O O O Si Si O Si Si Hf O O Hf Hf O Hf O O O O O O Hf O Hf O Hf Hf O O Hf Hf O O O O Hf O O Hf O O O O Hf Hf Hf O Hf O O O O O Hf O O O O O Hf O Hf Hf O Hf O O O Hf O Hf O O O O O Hf O O O O O Nb O W O O W O O O O O Nb Nb O Nb O O O O O O W O O O O W O", "tags": "101000110010010110110100101010110101100011110110011011010001100101011000122122212221121222221212122211121121112211112121112121221111222221211121111111111111111111111111111111", "positions_angstrom": [[5.396, 9.488, 10.383], [5.356, 6.507, 5.713], [5.601, 1.484, 8.999], [4.18, 5.397, 5.552], [1.628, 4.806, 5.48], [1.114, 8.47, 7.647], [4.608, 1.977, 10.259], [2.471, 2.118, 17.196], [8.049, 5.33, 5.925], [6.78, 2.412, 8.378], [7.027, 1.756, 11.223], [6.089, 2.103, 5.861], [2.906, 4.525, 7.776], [4.838, 7.25, 12.233], [0.042, 10.028, 5.848], [2.815, 4.34, 16.107], [5.367, 4.088, 12.575], [6.75, 5.894, 5.12], [3.085, 5.562, 8.984], [6.106, 9.426, 11.813], [1.043, 8.726, 6.055], [5.433, 8.046, 9.65], [2.514, 9.02, 5.496], [9.442, 9.755, 8.181], [0.449, 1.765, 9.371], [4.476, 9.098, 7.399], [3.847, 10.024, 10.559], [7.927, 3.803, 6.433], [9.641, 8.801, 12.05], [8.487, 1.21, 6.63], [9.924, 4.211, 10.633], [1.903, 1.274, 9.968], [0.017, 8.71, 8.805], [0.185, 5.126, 11.726], [3.513, 2.834, 5.839], [9.131, 9.799, 13.233], [8.641, 1.7, 11.362], [0.571, 7.324, 5.394], [4.574, 1.642, 6.212], [4.758, 7.742, 8.233], [2.813, 2.015, 13.864], [9.609, 1.185, 10.124], [6.151, 0.017, 9.385], [1.482, 9.927, 12.514], [0.358, 5.767, 5.833], [0.461, 3.335, 9.72], [0.805, 9.279, 10.07], [5.62, 6.753, 7.296], [9.351, 6.058, 8.359], [1.866, 5.645, 9.991], [9.035, 4.976, 9.51], [4.083, 9.208, 5.818], [4.38, 5.187, 9.955], [1.59, 5.894, 11.569], [9.804, 0.37, 7.052], [9.691, 7.394, 9.191], [4.896, 7.964, 5.094], [0.142, 5.61, 7.454], [4.504, 1.344, 7.817], [9.034, 3.254, 11.566], [10.215, 9.799, 14.424], [0.369, 1.413, 7.757], [4.37, 0.25, 5.394], [3.28, 1.036, 10.717], [9.456, 5.36, 5.098], [1.409, 7.447, 11.848], [3.315, 7.041, 8.399], [0.699, 8.844, 11.612], [1.312, 9.959, 14.16], [8.207, 6.273, 7.245], [3.06, 4.377, 6.153], [7.349, 2.369, 6.842], [4.56, 4.85, 20.771], [9.853, 5.195, 24.85], [6.356, 8.002, 24.905], [6.316, 7.624, 19.408], [1.106, 9.153, 24.474], [9.855, 10.445, 24.851], [8.103, 3.903, 24.479], [9.367, 0.727, 16.693], [1.105, 7.683, 23.084], [1.103, 5.159, 22.892], [2.853, 5.196, 24.846], [8.637, 0.899, 19.044], [6.464, 6.269, 21.274], [2.855, 1.32, 23.376], [4.906, 8.545, 20.45], [8.107, 9.152, 24.479], [6.351, 2.753, 24.906], [6.354, 1.316, 23.381], [1.104, 3.903, 24.474], [8.102, 2.432, 23.092], [2.876, 1.089, 21.342], [2.855, 6.569, 23.376], [9.98, 2.484, 19.468], [4.613, 10.409, 22.893], [4.812, 6.197, 19.421], [2.855, 8.006, 24.901], [4.61, 5.16, 22.894], [4.605, 3.903, 24.476], [9.007, 0.784, 12.634], [2.663, 5.837, 18.172], [8.062, 10.347, 20.709], [8.105, 7.682, 23.09], [0.859, 6.911, 19.44], [2.392, 8.922, 17.694], [8.104, 5.156, 22.896], [1.131, 5.178, 20.658], [8.069, 4.954, 20.721], [3.678, 8.378, 16.144], [4.607, 7.684, 23.088], [9.852, 1.317, 23.378], [2.842, 6.417, 21.19], [9.844, 1.212, 21.209], [8.316, 3.539, 18.981], [6.326, 0.808, 21.218], [8.104, 10.407, 22.896], [5.657, 0.872, 15.666], [6.354, 5.193, 24.853], [1.06, 0.964, 19.047], [8.153, 6.343, 19.186], [9.744, 6.38, 21.259], [1.103, 10.408, 22.892], [5.577, 2.097, 12.567], [9.858, 8.005, 24.902], [3.192, 7.556, 19.267], [4.608, 9.153, 24.476], [1.102, 2.432, 23.085], [1.175, 0.007, 20.822], [9.207, 8.639, 17.932], [2.569, 9.247, 20.297], [9.948, 3.899, 20.92], [6.356, 6.567, 23.38], [4.605, 2.434, 23.086], [9.854, 6.568, 23.377], [6.355, 10.443, 24.855], [2.856, 10.446, 24.844], [4.451, 3.624, 18.64], [2.852, 2.755, 24.9], [0.968, 5.895, 14.675], [4.502, 10.444, 20.779], [6.516, 4.959, 17.319], [9.855, 2.755, 24.903], [6.313, 3.861, 20.384], [4.313, 2.043, 14.46], [4.127, 0.727, 18.953], [2.704, 0.439, 17.882], [6.992, 9.955, 16.285], [5.229, 5.603, 11.553], [6.334, 2.082, 17.034], [2.157, 3.443, 13.759], [6.191, 8.239, 13.385], [2.15, 8.864, 14.911], [1.814, 0.958, 14.509], [7.894, 8.366, 20.587], [3.64, 6.581, 15.017], [5.13, 8.942, 14.625], [9.613, 7.615, 19.662], [6.423, 3.539, 18.263], [0.859, 3.866, 18.765], [2.685, 4.004, 18.022], [2.743, 3.993, 20.433], [3.38, 1.525, 12.297], [2.856, 5.465, 12.498], [6.815, 5.82, 11.023], [6.89, 9.736, 18.932], [6.708, 6.662, 13.811], [8.288, 10.178, 17.539], [3.963, 10.46, 16.355], [7.754, 9.143, 13.767], [10.123, 9.228, 20.525], [4.787, 7.976, 17.814], [2.513, 5.232, 14.528], [6.598, 1.276, 13.953]]}, "structure_after_r2SCAN": {"cell_angstrom": [10.5, 10.5, 30.0], "elements": "Si Si Si O O O O O Si O O O O O O O O O Si O Si O O O Si O O O O O Si O Si O O Si Si O Si Si Si O O O Si O O O Si O O Si O Si Si O O O O O O O O Si O O O Si Si O Si Si Hf O O Hf Hf O Hf O O O O O O Hf O Hf O Hf Hf O O Hf Hf O O O O Hf O O Hf O O O O Hf Hf Hf O Hf O O O O O Hf O O O O O Hf O Hf Hf O Hf O O O Hf O Hf O O O O O Hf O O O O O Nb O W O O W O O O O O Nb Nb O Nb O O O O O O W O O O O W O", "tags": "101000110010010110110100101010110101100011110110011011010001100101011000122122212221121222221212122211121121112211112121112121221111222221211121111111111111111111111111111111", "positions_angstrom": [[5.36, 9.49, 10.411], [5.356, 6.507, 5.713], [5.598, 1.48, 9.006], [4.18, 5.397, 5.552], [1.628, 4.806, 5.48], [1.114, 8.47, 7.647], [4.604, 1.985, 10.251], [2.396, 2.07, 17.308], [8.049, 5.33, 5.925], [6.78, 2.412, 8.378], [7.047, 1.735, 11.272], [6.089, 2.103, 5.861], [2.906, 4.525, 7.776], [4.931, 7.157, 12.379], [0.042, 10.028, 5.848], [2.441, 4.357, 16.169], [5.304, 4.0, 12.634], [6.75, 5.894, 5.12], [3.082, 5.562, 8.992], [5.981, 9.436, 11.883], [1.043, 8.726, 6.055], [5.407, 8.048, 9.669], [2.514, 9.02, 5.496], [9.442, 9.755, 8.181], [0.445, 1.78, 9.37], [4.476, 9.098, 7.399], [3.811, 10.038, 10.525], [7.927, 3.803, 6.433], [9.633, 8.839, 12.034], [8.487, 1.21, 6.63], [9.921, 4.227, 10.63], [1.899, 1.315, 9.981], [0.017, 8.71, 8.805], [0.2, 5.123, 11.724], [3.513, 2.834, 5.839], [9.141, 9.823, 13.239], [8.662, 1.71, 11.381], [0.571, 7.324, 5.394], [4.574, 1.642, 6.212], [4.758, 7.742, 8.233], [2.829, 2.001, 13.868], [9.613, 1.192, 10.13], [6.142, 0.016, 9.42], [1.482, 9.93, 12.513], [0.358, 5.767, 5.833], [0.437, 3.354, 9.692], [0.808, 9.289, 10.062], [5.62, 6.753, 7.296], [9.351, 6.058, 8.359], [1.846, 5.665, 9.977], [9.018, 4.993, 9.517], [4.083, 9.208, 5.818], [4.358, 5.168, 9.968], [1.6, 5.904, 11.567], [9.804, 0.37, 7.052], [9.691, 7.396, 9.184], [4.896, 7.964, 5.094], [0.142, 5.61, 7.454], [4.504, 1.344, 7.817], [9.04, 3.266, 11.564], [10.223, 9.781, 14.429], [0.369, 1.413, 7.757], [4.37, 0.25, 5.394], [3.281, 1.056, 10.718], [9.456, 5.36, 5.098], [1.392, 7.456, 11.835], [3.315, 7.041, 8.399], [0.695, 8.857, 11.606], [1.314, 9.974, 14.16], [8.207, 6.273, 7.245], [3.06, 4.377, 6.153], [7.349, 2.369, 6.842], [4.448, 4.854, 20.895], [9.728, 5.13, 24.975], [6.231, 7.937, 25.03], [6.206, 7.596, 19.527], [0.981, 9.088, 24.6], [9.73, 10.38, 24.976], [7.978, 3.838, 24.604], [9.514, 0.539, 16.863], [0.98, 7.618, 23.209], [0.978, 5.094, 23.017], [2.728, 5.131, 24.971], [8.533, 0.865, 19.128], [6.323, 6.211, 21.398], [2.73, 1.255, 23.501], [4.775, 8.515, 20.559], [7.982, 9.087, 24.604], [6.226, 2.688, 25.031], [6.229, 1.251, 23.506], [0.979, 3.838, 24.599], [7.977, 2.367, 23.218], [2.753, 1.033, 21.471], [2.73, 6.504, 23.501], [9.862, 2.464, 19.594], [4.488, 10.344, 23.018], [4.693, 6.175, 19.519], [2.73, 7.941, 25.026], [4.485, 5.095, 23.019], [4.48, 3.838, 24.601], [9.066, 0.822, 12.66], [2.558, 5.831, 18.209], [7.954, 10.3, 20.814], [7.98, 7.617, 23.215], [0.747, 6.857, 19.575], [2.3, 8.901, 17.712], [7.979, 5.091, 23.021], [1.01, 5.139, 20.781], [7.932, 4.894, 20.848], [3.63, 8.393, 16.223], [4.482, 7.619, 23.213], [9.727, 1.252, 23.504], [2.725, 6.374, 21.299], [9.718, 1.162, 21.321], [8.192, 3.509, 19.127], [6.218, 0.752, 21.329], [7.979, 10.342, 23.021], [5.64, 0.818, 15.756], [6.229, 5.128, 24.978], [0.975, 0.987, 19.196], [8.018, 6.298, 19.332], [9.625, 6.324, 21.382], [0.978, 10.344, 23.017], [5.607, 2.0, 12.644], [9.733, 7.94, 25.027], [3.088, 7.529, 19.327], [4.483, 9.088, 24.602], [0.977, 2.367, 23.21], [1.049, -0.021, 20.938], [9.128, 8.524, 18.058], [2.457, 9.301, 20.242], [9.831, 3.852, 21.062], [6.231, 6.502, 23.505], [4.48, 2.369, 23.212], [9.729, 6.503, 23.503], [6.23, 10.378, 24.98], [2.731, 10.381, 24.97], [4.335, 3.632, 18.623], [2.728, 2.69, 25.025], [0.926, 5.959, 14.505], [4.387, 10.416, 20.9], [6.465, 4.932, 17.433], [9.73, 2.69, 25.028], [6.162, 3.826, 20.476], [4.303, 1.953, 14.509], [4.065, 0.764, 19.093], [2.628, 0.413, 18.047], [7.042, 9.965, 16.353], [5.163, 5.512, 11.619], [6.277, 2.06, 17.097], [2.252, 3.464, 13.736], [6.188, 8.246, 13.496], [2.19, 8.907, 14.906], [1.767, 0.995, 14.487], [7.784, 8.316, 20.744], [3.592, 6.538, 15.106], [5.132, 8.987, 14.733], [9.488, 7.557, 19.804], [6.305, 3.506, 18.349], [0.717, 3.866, 18.891], [2.536, 3.992, 18.128], [2.648, 3.975, 20.454], [3.393, 1.498, 12.308], [2.886, 5.487, 12.467], [6.764, 5.677, 11.108], [6.842, 9.657, 19.021], [6.765, 6.752, 14.073], [8.294, 10.11, 17.656], [3.949, 10.452, 16.512], [7.747, 9.198, 13.747], [10.011, 9.185, 20.636], [4.697, 7.954, 17.91], [2.449, 5.23, 14.575], [6.627, 1.261, 14.046]]}, "run_times": ["melt and quench of 2 cells with the learned potential PET-MAD, 64 runs (174 atoms): 2,181 to 5,642 s each on 4 vCPUs (AMD EPYC, Intel Xeon).", "r²SCAN relaxation, 128 runs (174 atoms): 111 to 949 s each on 16 vCPUs (AMD EPYC, Intel Xeon).", "HSE06 single point, 4 runs (174 atoms): 442 to 530 s each on 16 vCPUs (AMD EPYC)."]}